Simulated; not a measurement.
{"material": "amorphous SiO₂/largely crystalline HfO₂ with an oxide layer of 50% Lu and 50% Mg", "family": "dipole layers between amorphous silica and largely crystalline hafnia", "design": {"dopant": "Mg", "codopant": "Lu", "share": 50}, "added_cations_1e14_per_cm2": {"Lu": 3.63, "Mg": 3.63}, "method": "Learned potentials made this structure. NEP89 quenched the two films, and PET-MAD relaxed them, and then, with every mass set to 25 u, melted the middle of the stack at 5000 K, held it at 3200 K for 4.5 ps, cooled it to 1400 K in 9 ps and then to 100 K, and relaxed it. r²SCAN at 500 eV (PAW, Γ point, dipole correction) then relaxed it for up to 12 steps, towards 0.12 eV/Å. Atoms tagged 0 stayed where the potentials put them, and those tagged 2 moved as one body. The undoped stacks' and crystalline oxides' values were calculated beforehand in the DFT code, with the same PAW files. A threshold shift is the vacuum step of a blank, which is the same stack with a layer of HfO₂, less this stack's.", "check_against_measurements": "This method missed its check: for six elements, differences between mean shifts were 0.32 V off, where 0.25 was allowed and predicting no change gives 0.44. That supports a large change's direction, and not its size. The other quantities are unchecked. No measured shift was compared for Lu.", "limits": "There is no silicon channel, gate metal or fixed charge, and the layer was put at the interface by hand. The potentials have no explicit long-range electrostatics. PET-MAD's energies favour large dipoles more than r²SCAN's do, so it probably exaggerates differences between layers. The slab's free faces can set its gap. The melt's height is fixed by an assumed volume for each oxide, which the added thickness mostly repeats.", "note": "This is one small glass. Its step scatters from glass to glass by 0.6 to 1.2 V, depending on the layer, so only the mean of many is a prediction. A state's shares are as the DFT code divides it among the atoms, and another division would give other shares.", "zero_of_the_shifts": "The blank only adds HfO₂ to HfO₂, which should shift nothing, yet its vacuum step lies 0.26 ± 0.05 V from that of the stack with no layer, for an unknown cause. So the zero of these shifts is unsure by about that much, and those from the blank were mostly more negative than the measured ones.", "threshold_shift_of_all_cells_V": {"mean": -0.289, "standard_error": 0.077, "cells": 128, "mean_from_the_stack_with_no_layer": -0.025}, "r2SCAN": {"vacuum_step_hafnia_less_silica_eV": -0.449, "slab_gap_eV": 3.944, "highest_filled_state_shares": {"Si": 0.0, "O": 0.96, "Hf": 0.04, "Mg": 0.0, "Lu": 0.0}, "lowest_empty_state_shares": {"Si": 0.13, "O": 0.6, "Hf": 0.17, "Mg": 0.04, "Lu": 0.06}, "threshold_shift_V": -1.469, "largest_force_left_eV_per_angstrom": 1.045, "dopants": {"Lu": {"effective_coordination_number": 5.32, "oxygen_bond_angstrom": 2.227, "share_of_its_oxygens_on_Si": 0.37, "share_of_its_oxygens_on_Hf": 0.58}, "Mg": {"effective_coordination_number": 4.37, "oxygen_bond_angstrom": 2.033, "share_of_its_oxygens_on_Si": 0.56, "share_of_its_oxygens_on_Hf": 0.44}}, "Si_O_Si_bridges": 43, "oxygens_on_one_Si": 10, "O_O_bonds": 0}, "structure_from_the_learned_potentials": {"cell_angstrom": [10.5, 10.5, 28.0], "elements": "Si Si O O Si O Si O O O O O Si O O O Si O O O O Si O O Si O O O O O Si O O O O O O Si O O Si O O O Si O O O O O O Si O Si O O O Si O Si Si O Si Si Si Si Si O Si O Si O O O O Hf O Hf O O Hf O O Hf Hf Hf O Hf Hf O Hf O O O O O O O O Hf Hf O O O Hf Hf O Hf O O O O O Hf O O Hf Hf O O O Hf O O O O O Hf O O O Hf Hf O O O O Hf Hf Hf O O O O Mg O Mg O O O Mg O O O O O Lu Lu O Lu Mg Lu", "tags": "111011001010100101001111001110011000111011100111001000000111101000000110222122221111121121111222212122212212221121122211112111211122212211212121111111111111111111", "positions_angstrom": [[9.556, 6.917, 11.215], [0.6, 4.224, 11.416], [9.625, 7.544, 9.73], [8.092, 8.083, 7.52], [0.199, 2.759, 8.83], [5.908, 8.179, 12.497], [3.524, 4.917, 7.545], [3.116, 3.634, 6.601], [4.272, 8.848, 10.343], [4.098, 6.416, 5.053], [3.254, 0.785, 10.526], [0.769, 2.7, 5.624], [2.14, 9.867, 14.249], [2.774, 8.664, 6.023], [2.64, 6.227, 7.186], [7.397, 1.482, 9.653], [5.498, 5.743, 5.686], [0.475, 4.033, 9.798], [1.29, 6.825, 5.098], [4.812, 10.078, 5.617], [6.815, 9.63, 10.563], [4.828, 3.649, 9.797], [8.081, 6.172, 11.223], [1.666, 9.275, 10.18], [6.309, 0.128, 5.812], [5.06, 5.32, 7.192], [6.271, 3.988, 12.821], [4.29, 3.366, 11.312], [3.616, 4.491, 9.1], [6.863, 2.955, 7.255], [2.055, 2.389, 6.58], [5.165, 2.309, 8.951], [10.104, 8.286, 11.94], [10.346, 6.828, 7.439], [1.585, 2.335, 8.139], [8.13, 5.674, 8.533], [3.168, 8.899, 14.992], [7.014, 0.667, 11.022], [5.904, 1.073, 12.123], [6.619, 6.899, 5.63], [9.867, 1.505, 11.393], [10.152, 1.577, 9.809], [6.162, 7.153, 9.93], [3.594, 10.123, 8.052], [2.75, 7.057, 5.792], [0.022, 5.733, 11.72], [6.206, 4.527, 9.963], [1.848, 9.025, 12.861], [6.418, 1.572, 5.052], [9.166, 7.465, 5.198], [8.416, 0.916, 11.847], [3.431, 10.082, 6.446], [10.021, 4.987, 5.687], [7.791, 7.989, 5.912], [2.642, 0.963, 6.082], [6.151, 4.342, 5.078], [6.517, 0.387, 7.397], [4.618, 3.95, 12.819], [0.262, 0.306, 12.06], [3.196, 9.941, 9.718], [0.887, 9.312, 11.615], [9.66, 3.036, 7.608], [7.121, 5.84, 9.891], [9.029, 7.041, 8.359], [10.364, 6.546, 5.828], [6.956, 3.012, 5.622], [6.589, 1.735, 8.282], [8.534, 3.008, 5.225], [9.867, 3.431, 6.033], [4.146, 5.322, 13.547], [5.745, 8.431, 10.857], [7.341, 9.453, 5.359], [6.063, 7.38, 22.942], [8.455, 9.129, 20.934], [3.255, 0.38, 22.889], [5.37, 3.951, 17.172], [5.734, 2.13, 21.13], [9.872, 0.376, 21.42], [6.062, 0.38, 22.942], [3.205, 9.131, 20.932], [9.487, 6.876, 15.44], [6.727, 5.364, 17.768], [9.686, 4.203, 19.174], [3.286, 2.109, 18.644], [0.563, 4.051, 17.738], [7.206, 9.129, 22.519], [1.551, 8.82, 17.619], [6.49, 8.853, 14.304], [4.621, 7.38, 21.415], [6.362, 3.819, 15.451], [3.01, 9.324, 18.905], [8.46, 8.753, 14.439], [4.218, 8.79, 17.334], [5.734, 5.629, 21.13], [3.205, 2.131, 20.932], [0.813, 0.377, 22.945], [3.205, 5.633, 20.933], [6.077, 7.368, 15.493], [8.503, 3.881, 22.894], [8.505, 5.829, 18.686], [1.958, 5.627, 22.52], [6.062, 3.881, 22.943], [0.483, 9.128, 21.132], [5.91, 0.133, 15.055], [7.208, 5.629, 22.52], [1.958, 2.128, 22.52], [9.566, 5.092, 16.705], [7.207, 2.129, 22.52], [0.813, 3.878, 22.948], [3.253, 3.88, 22.888], [4.407, 0.318, 19.188], [4.107, 7.325, 19.287], [8.454, 2.131, 20.935], [5.738, 7.359, 17.722], [1.81, 0.586, 18.982], [3.254, 7.38, 22.891], [9.87, 7.378, 21.42], [4.622, 3.881, 21.416], [5.581, 1.994, 17.523], [1.954, 3.641, 19.136], [4.552, 3.874, 19.229], [3.159, 5.393, 18.853], [0.482, 5.628, 21.133], [6.662, 9.395, 17.653], [0.712, 10.13, 15.164], [9.676, 7.378, 19.358], [0.482, 2.128, 21.135], [5.149, 0.144, 16.976], [4.265, 5.943, 17.127], [3.139, 0.865, 16.836], [0.814, 7.378, 22.945], [1.959, 9.126, 22.519], [9.87, 3.877, 21.421], [8.599, 7.49, 17.138], [8.504, 7.38, 22.894], [8.504, 0.378, 22.892], [7.014, 7.341, 19.259], [8.369, 8.867, 18.729], [4.622, 0.381, 21.417], [0.737, 0.27, 17.27], [5.733, 9.131, 21.129], [9.613, 10.344, 18.283], [8.454, 5.632, 20.935], [0.919, 6.734, 14.983], [2.747, 2.393, 15.213], [8.59, 5.529, 14.32], [2.007, 5.23, 13.84], [1.247, 3.786, 14.957], [2.651, 0.831, 13.852], [8.653, 1.737, 14.478], [9.532, 10.484, 14.09], [3.382, 3.44, 16.956], [1.597, 5.859, 17.742], [10.107, 2.993, 12.039], [1.952, 4.194, 12.201], [4.272, 2.692, 13.795], [2.511, 7.417, 16.311], [6.434, 5.53, 14.254], [0.253, 2.238, 16.885], [6.557, 2.095, 14.04], [3.776, 1.381, 12.249], [9.696, 3.532, 14.975]]}, "structure_after_r2SCAN": {"cell_angstrom": [10.5, 10.5, 28.0], "elements": "Si Si O O Si O Si O O O O O Si O O O Si O O O O Si O O Si O O O O O Si O O O O O O Si O O Si O O O Si O O O O O O Si O Si O O O Si O Si Si O Si Si Si Si Si O Si O Si O O O O Hf O Hf O O Hf O O Hf Hf Hf O Hf Hf O Hf O O O O O O O O Hf Hf O O O Hf Hf O Hf O O O O O Hf O O Hf Hf O O O Hf O O O O O Hf O O O Hf Hf O O O O Hf Hf Hf O O O O Mg O Mg O O O Mg O O O O O Lu Lu O Lu Mg Lu", "tags": "111011001010100101001111001110011000111011100111001000000111101000000110222122221111121121111222212122212212221121122211112111211122212211212121111111111111111111", "positions_angstrom": [[9.674, 6.942, 11.135], [0.765, 4.267, 11.3], [9.495, 7.677, 9.714], [8.092, 8.083, 7.52], [0.202, 2.722, 8.814], [6.427, 8.191, 12.296], [3.524, 4.917, 7.545], [3.116, 3.634, 6.601], [4.528, 8.984, 10.331], [4.098, 6.416, 5.053], [3.296, 0.81, 10.512], [0.769, 2.7, 5.624], [2.738, 9.688, 14.049], [2.774, 8.664, 6.023], [2.64, 6.227, 7.186], [7.541, 1.573, 9.561], [5.498, 5.743, 5.686], [0.562, 4.004, 9.718], [1.29, 6.825, 5.098], [4.812, 10.078, 5.617], [7.127, 9.649, 10.305], [4.856, 3.633, 9.798], [8.179, 6.113, 11.262], [1.838, 9.226, 10.088], [6.309, 0.128, 5.812], [5.06, 5.32, 7.192], [6.796, 3.743, 12.443], [4.467, 3.287, 11.34], [3.631, 4.458, 9.1], [6.863, 2.955, 7.255], [2.055, 2.389, 6.58], [5.19, 2.283, 8.965], [10.339, 8.254, 11.832], [10.346, 6.828, 7.439], [1.585, 2.335, 8.139], [8.13, 5.674, 8.533], [3.924, 8.739, 14.501], [7.231, 0.658, 10.87], [6.102, 0.948, 11.935], [6.619, 6.899, 5.63], [10.057, 1.493, 11.428], [10.237, 1.539, 9.829], [6.299, 7.182, 9.845], [3.594, 10.123, 8.052], [2.75, 7.057, 5.792], [0.216, 5.781, 11.37], [6.199, 4.566, 9.926], [2.116, 8.965, 12.713], [6.418, 1.572, 5.052], [9.166, 7.465, 5.198], [8.551, 0.99, 11.82], [3.431, 10.082, 6.446], [10.021, 4.987, 5.687], [7.791, 7.989, 5.912], [2.642, 0.963, 6.082], [6.151, 4.342, 5.078], [6.517, 0.387, 7.397], [5.196, 3.756, 12.745], [0.46, 0.272, 12.032], [3.329, 9.965, 9.708], [1.101, 9.283, 11.534], [9.66, 3.036, 7.608], [7.167, 5.83, 9.88], [9.029, 7.041, 8.359], [10.364, 6.546, 5.828], [6.956, 3.012, 5.622], [6.589, 1.735, 8.282], [8.534, 3.008, 5.225], [9.867, 3.431, 6.033], [4.729, 5.151, 13.4], [6.021, 8.517, 10.731], [7.341, 9.453, 5.359], [7.299, 7.12, 22.469], [9.691, 8.869, 20.461], [4.491, 0.119, 22.416], [6.518, 3.754, 16.694], [6.97, 1.87, 20.658], [11.108, 0.116, 20.947], [7.298, 0.12, 22.469], [4.441, 8.87, 20.459], [10.436, 6.796, 15.059], [7.846, 5.111, 17.409], [10.857, 3.95, 18.623], [4.14, 1.904, 18.28], [1.748, 3.902, 17.122], [8.442, 8.869, 22.046], [2.794, 8.523, 17.289], [7.284, 8.695, 14.027], [5.857, 7.119, 20.942], [7.528, 3.804, 14.919], [4.348, 9.056, 18.434], [9.253, 8.647, 14.201], [5.452, 8.552, 16.766], [6.97, 5.369, 20.657], [4.441, 1.87, 20.46], [2.049, 0.116, 22.472], [4.441, 5.372, 20.46], [7.053, 7.07, 15.053], [9.739, 3.62, 22.421], [9.66, 5.553, 18.266], [3.194, 5.366, 22.047], [7.298, 3.62, 22.47], [1.719, 8.868, 20.659], [6.826, -0.04, 14.697], [8.444, 5.368, 22.047], [3.194, 1.867, 22.047], [10.527, 4.944, 16.254], [8.443, 1.868, 22.047], [2.049, 3.617, 22.475], [4.489, 3.619, 22.415], [5.691, 0.144, 18.749], [5.332, 7.106, 18.808], [9.69, 1.87, 20.462], [6.923, 7.098, 17.279], [3.048, 0.159, 18.791], [4.49, 7.12, 22.418], [11.106, 7.117, 20.947], [5.858, 3.62, 20.943], [7.134, 1.881, 16.782], [3.035, 3.551, 18.739], [5.702, 3.582, 18.755], [4.328, 5.124, 18.394], [1.718, 5.367, 20.66], [7.854, 9.184, 17.246], [1.441, 9.831, 15.139], [10.848, 7.121, 18.862], [1.718, 1.868, 20.662], [6.417, 0.061, 16.75], [5.42, 5.711, 16.686], [4.429, 0.59, 16.578], [2.05, 7.117, 22.472], [3.195, 8.866, 22.046], [11.106, 3.617, 20.948], [9.593, 7.313, 16.738], [9.74, 7.12, 22.422], [9.74, 0.118, 22.42], [8.152, 7.109, 18.887], [9.459, 8.604, 18.404], [5.858, 0.121, 20.944], [1.848, -0.098, 17.199], [6.969, 8.87, 20.656], [10.737, 10.166, 18.224], [9.69, 5.371, 20.462], [1.868, 6.578, 14.697], [3.539, 2.049, 15.208], [9.469, 5.562, 13.829], [2.69, 4.969, 13.782], [1.868, 3.533, 14.981], [3.129, 0.703, 13.728], [9.435, 1.642, 14.343], [10.26, 10.386, 14.186], [4.5, 3.237, 16.591], [2.782, 5.645, 17.228], [10.288, 3.03, 12.004], [2.049, 4.2, 12.18], [4.947, 2.523, 13.763], [3.72, 7.182, 15.871], [7.335, 5.439, 13.614], [2.142, 1.824, 16.963], [7.276, 1.911, 13.777], [4.139, 1.295, 12.148], [10.254, 3.6, 14.466]]}, "run_times": ["melt and quench of 2 cells with the learned potential PET-MAD, 64 runs (162 atoms): 2,270 to 4,951 s each on 4 vCPUs (AMD EPYC, Intel Xeon).", "r²SCAN relaxation, 128 runs (162 atoms): 87 to 965 s each on 16 vCPUs (AMD EPYC, Intel Xeon).", "HSE06 single point, 4 runs (162 atoms): 624 to 1,263 s each on 16 vCPUs (AMD EPYC, Intel Xeon)."]}